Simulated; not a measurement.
{"formula": "Sr2MgMoO6", "space_group": "I4/m", "property": "large polarons", "method": {"name": "r²SCAN, by Fröhlich's model and Feynman's solution of it, from the band masses, the Born charges and the vibrations at Γ", "program": "dft", "known_error": "In our tests on six simple semiconductors and halides, the electrons' coupling lay within 20% of the value that follows from measurements in five (listed by Devreese, arXiv:cond-mat/0004497) and was half of it in CuCl (whose measured phonon we took from memory), and holes, edges of d or f bands and compounds of Pb, Bi or Po weren't tested."}, "notes": ["Masses are in electron masses, at the polar phonons' energy from each band edge, and α is the Fröhlich coupling. The model leaves out short-range forces, which can trap a carrier whatever its α.", "Here k is in the reciprocal vectors of the cell that is given.", "The remaining notes are on the crystal's structure and ground state.", "A measured crystal that otherwise matches it is reported with a distortion to a lower symmetry, which the calculated one lacks.", "The gap in r²SCAN is typically 20 to 30% too narrow, by our tests."], "structure": {"cell": {"a": 5.559, "c": 7.96}, "sites": [["Sr", "4d", 0, 0.5, 0.25], ["Mg", "2a", 0, 0, 0], ["Mo", "2b", 0, 0, 0.5], ["O", "4e", 0, 0, 0.259], ["O", "8h", 0.2239, 0.2946, 0]], "relaxed_in": "r²SCAN", "starting_structure": "a calculated one from the Materials Project"}, "values": {"electron_frohlich_coupling": 3.17, "electron_polaron_binding_meV": 229, "electron_polaron_mass_m_e": 2.9, "hole_frohlich_coupling": null, "hole_polaron_binding_meV": null, "hole_polaron_mass_m_e": null, "mean_longitudinal_polar_phonon_meV": 69}, "ground_state": {"method": "r²SCAN", "program": "dft", "energy_above_hull_meV_per_atom": 0, "magnetic_order": "none"}, "notes_on_the_results": {"notes": ["ε∞ is 4.41 and ε₀ is 23.4, and 1/ε∞ − 1/ε₀, as a mean over directions, is 0.184. The longitudinal polar modes that screen most lie between 47 and 95 meV.", "Electrons, at the zone-boundary point k = (0.5, 0.5, 0): the conductivity mass is 1.2, and α uses ⟨√m⟩² = 1.4. Summed over the polar modes, α is 3.17, and with a mean phonon of 69 meV the length √(ħ/2mω) is 6.2 Å. The polaron is bound by 229 meV, and its mass is 2.9. With the band's anisotropy, the coupling is taken to add to the polaron's mass as α = 3.74 would in a round band. By direction and band, the masses run from about 0.84 to 5.2 or more, so one mass stands for them only roughly. Another valley at the zone-boundary point k = (0, 0, 1), 0.06 eV further from the gap, is left out.", "Holes, at a point near k = (0.2, 0.2, 0): the conductivity mass is 2.2, and α uses ⟨√m⟩² = 3.0. Summed over the polar modes, α is 4.57, and with a mean phonon of 69 meV the length √(ħ/2mω) is 4.3 Å. The polaron is bound by 338 meV, and its mass is 34. With the band's anisotropy, the coupling is taken to add to the polaron's mass as α = 7.06 would in a round band. By direction and band, the masses run from about 1.2 to 30 or more, so one mass stands for them only roughly. The polaron's mass is unsure, since at so strong a coupling it rises steeply with any error in α, and the carrier may trap itself. None of these numbers for the holes counts as a value, since in r²SCAN another valley at Γ, or a flat stretch of the band, lies within 0.05 eV of their edge, and the model leaves that out."]}, "run_times": {"this_property": ["r²SCAN DFPT Γ-point phonons, permittivity and Born charges with their ground state (10 atoms, 5×5×5 k-mesh, 5×5×5 k-mesh for the density and further k-points of its own for the field's response): 13 s on 16 vCPUs (AMD EPYC).", "r²SCAN single point with band energies, 6 runs (10 atoms, 4×4×4 k-mesh): from 5 s (bands at 4 k-points) to 12 s (bands at 91 k-points) on 4 vCPUs (AMD EPYC), summing to 41 s.", "r²SCAN single point with band energies (10 atoms, 4×4×4 k-mesh, bands at 197 k-points): 9 s on 16 vCPUs (AMD EPYC).", "Together these used 8.6 vCPU-minutes."]}}